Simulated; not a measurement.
{"formula": "GeSiS4", "space_group": "I-4", "property": "Seebeck coefficient against doping and temperature", "of": {"carriers": "holes"}, "method": {"name": "Boltzmann equation at a constant relaxation time, on HSE06's bands with spin–orbit coupling, as our own script fitted them to its levels and r²SCAN's", "program": "The DFT code and BoltzTraP2 26.3.1"}, "notes": ["BoltzTraP2 interpolated the bands from 291 k-points that symmetry leaves distinct, and misses further points near the edges by about 2 meV.", "Each mass is that of one parabolic band with as many holes and the same conductivity or Seebeck coefficient.", "The values without an axis are for grains of all orientations side by side.", "While one sign of carrier conducts, the coefficient depends on how the relaxation time changes with energy, and not on its length. The second set of values has scattering in proportion to the density of states, which in doped crystals missed measurements by more, nearly always falling short, and sometimes had the wrong sign.", "Doping only moves the Fermi level in the static crystal's bands, which is crude at 10²¹ per cm³. Phonon drag and polarons are left out, and whether the crystal can be so doped or so heated isn't calculated.", "The remaining notes are on the crystal's structure and ground state.", "The gap in r²SCAN is typically 20 to 30% too narrow, by our tests."], "caution": "Some of these results are doubtful; see the notes after them.", "structure": {"cell": {"a": 5.616, "c": 8.853}, "sites": [["Ge", "2a", 0, 0, 0], ["Si", "2c", 0, 0.5, 0.25], ["S", "8g", 0.223, 0.2591, 0.1288]], "relaxed_in": "r²SCAN", "starting_structure": "a calculated one from the Alexandria database"}, "values": {"net_doping_per_cm3": [1e+18, 1e+19, 1e+20, 1e+21], "seebeck_coefficient_microvolt_per_K": {"300 K": [672, 475, 285, 136], "600 K": [787, 588, 392, 204], "900 K": [832, 633, 435, 240]}, "seebeck_coefficient_with_scattering_by_density_of_states_microvolt_per_K": {"300 K": [563, 366, 182, 44], "600 K": [692, 494, 299, 124], "900 K": [763, 565, 368, 181]}, "seebeck_coefficient_by_axis_microvolt_per_K": {"a": {"300 K": [673, 476, 286, 138], "600 K": [789, 590, 394, 206], "900 K": [834, 635, 437, 242]}, "c": {"300 K": [670, 473, 283, 133], "600 K": [783, 584, 387, 200], "900 K": [827, 629, 431, 235]}}, "conductivity_over_relaxation_time_1e18_per_ohm_m_s": {"300 K": [0.019, 0.19, 1.8, 15], "600 K": [0.013, 0.13, 1.3, 11], "900 K": [0.0097, 0.097, 0.96, 9.0]}, "conductivity_over_relaxation_time_by_axis_1e18_per_ohm_m_s": {"a": {"300 K": [0.019, 0.19, 1.8, 16], "600 K": [0.013, 0.13, 1.3, 12], "900 K": [0.01, 0.1, 1.0, 9.4]}, "c": {"300 K": [0.018, 0.18, 1.7, 14], "600 K": [0.012, 0.12, 1.2, 11], "900 K": [0.009, 0.09, 0.89, 8.3]}}, "fermi_level_below_the_valence_band_top_eV": {"300 K": [-0.13, -0.07, 0.0, 0.08], "600 K": [-0.34, -0.22, -0.1, 0.03], "900 K": [-0.57, -0.39, -0.21, -0.03]}, "conductivity_mass_in_electron_masses": {"300 K": [1.5, 1.5, 1.6, 1.9], "600 K": [2.2, 2.2, 2.2, 2.5], "900 K": [2.9, 2.9, 2.9, 3.1]}, "seebeck_mass_in_electron_masses": {"300 K": [4.0, 4.0, 4.2, 5.3], "600 K": [4.8, 4.8, 4.9, 5.0], "900 K": [4.6, 4.6, 4.6, 4.5]}, "highest_power_factor_over_relaxation_time_1e10_W_per_m_K2_s": {"300 K": 28, "600 K": 48, "900 K": 52}, "doping_at_that_power_factor_per_cm3": {"300 K": 1e+21, "600 K": 1e+21, "900 K": 1e+21}, "seebeck_coefficient_at_that_power_factor_microvolt_per_K": {"300 K": 136, "600 K": 204, "900 K": 240}, "gap_of_these_bands_eV": 3.57}, "ground_state": {"method": "r²SCAN", "program": "dft", "energy_above_hull_meV_per_atom": 9, "magnetic_order": "none"}, "notes_on_the_results": {"notes": ["The bands are r²SCAN's, corrected by a fit to HSE06's own levels at 62 k-points. Near the edges the fit misses a point that is left out of it by about 2 meV, on average.", "The bands have a gap of 3.57 eV, against a gap of 2.80 eV in r²SCAN with spin–orbit coupling.", "Within 0.3 eV of their top, the valence bands have maxima at a point near k = (0.64, 0, 0) (4 valleys, with one spin), at a point near k = (0.64, 0, 0) (4 valleys, with one spin, 0.01 eV lower), at Γ (one valley, 0.04 eV lower), at the zone-boundary point k = (0.5, 0.5, 0) (2 valleys, 0.09 eV lower) and further off at other points. Here k is in the reciprocal axes of the conventional cell. Valleys with a barrier of under 15 meV between them count as one. Where the coupling parts the spins, a valley that is named for a point may lie beside it.", "The highest power factor is sought among the dopings of 10¹⁷ to 10²¹ per cm³ that give the coefficient the carriers' own sign, and leave the Fermi level within 0.5 eV of the gap. At 300, 600 and 900 K it is still rising at one of those limits."], "on_the_method": {"known_error": "In our only tests with gaps over 1 eV in r²SCAN, on three oxides and TiCoSb, whose gaps reach 2.2 eV, it fell short of all 14 measured coefficients, typically by a third."}}, "run_times": {"this_property": ["r²SCAN+SOC single point with band energies, 2 runs (6 atoms, 4×4×4 k-mesh): 10 s (bands at 48 k-points) and 24 s (bands at 212 k-points) on 16 vCPUs (AMD EPYC).", "r²SCAN+SOC single point with band energies, 4 runs (6 atoms, 4×4×4 k-mesh): from 15 s (bands at 14 k-points) to 35 s (bands at 18 k-points) on 4 vCPUs, summing to 86 s.", "Gaussian-process model of a hybrid's correction to the bands, 3 runs: 2 to 3 s each on 4 vCPUs (Intel Xeon), summing to 7 s.", "HSE06+SOC single point with band energies, 2 runs (6 atoms, 4×4×4 k-mesh, light settings): 1.8 min (bands at 28 k-points) and 1.9 min (bands at 20 k-points) on 16 vCPUs (AMD EPYC).", "BoltzTraP2, band interpolation and Boltzmann transport (6 atoms, 12 bands, 291 irreducible k-points): 8 s on 4 vCPUs (Intel Xeon).", "BoltzTraP2, band interpolation and search for valleys (6 atoms, 12 bands, 291 irreducible k-points): 4 s on 4 vCPUs (Intel Xeon).", "Together these used 76 vCPU-minutes."]}}